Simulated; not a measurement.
{"formula": "Cs2Ce3Br8", "space_group": "P-1", "property": "a calculation that gave no result", "of": {"calculation": "a fit to the energies of spin orders", "settings": {"transition": "Curie"}}, "method": {"name": "a fit to the energies of spin orders, for the crystal as relaxed in r²SCAN+U (U = 1 eV on Ce)", "program": "The DFT code for the ground state"}, "notes": ["The remaining notes are on the crystal's structure and ground state.", "An order of f orbitals can distort a crystal far more here than it really does.", "In our tests on UO₂, CeO₂ and CeF₃, the gap in r²SCAN+U was about 1 to 3 eV too narrow (against the measured gaps in Chen and Kaltsoyannis, J. Phys. Chem. C 126, 11426, 2022; Lukens et al., Chemical Science, 2023; and Itoh et al., Journal of Luminescence, 2009).", "r²SCAN+U can choose the wrong magnetic order, or give one to a crystal that really has none."], "caution": "The crystal's structure or ground state is in some doubt; see the notes after the results.", "structure": {"cell": {"a": 7.209, "b": 8.376, "c": 9.879, "alpha": 112.07, "beta": 100.36, "gamma": 93.47}, "sites": [["Cs", "2i", 0.1798, 0.736, 0.4818], ["Ce", "1a", 0, 0, 0], ["Ce", "2i", 0.4845, 0.2192, 0.9977], ["Br", "2i", 0.1118, 0.6573, 0.8129], ["Br", "2i", 0.1126, 0.1321, 0.7748], ["Br", "2i", 0.3828, 0.0922, 0.2358], ["Br", "2i", 0.4095, 0.5775, 0.1845]], "relaxed_in": "r²SCAN+U (U = 1 eV on Ce)", "starting_structure": "a calculated one from the Alexandria database"}, "ground_state": {"method": "r²SCAN+U", "program": "dft", "energy_above_hull_meV_per_atom": 34, "magnetic_order": "ferromagnetic", "kind_of_order_is_decided_in_this_method": false}, "notes_on_the_results": {"notes": ["The calculation in r²SCAN+U (U = 1 eV on Ce) gave no ordering temperature. The couplings were to be fitted to the energies of collinear orders. 17 runs were made, in cells of up to 26 atoms, of which 9 are left out, for moments that changed their sizes or directions. The k-meshes have 18 to 27 points. That leaves too few to fix the couplings, so there are no values. Spins that turn over or change size with their order don't follow a Heisenberg model.", "The remaining notes are on the crystal's structure and ground state.", "The crystal's relaxation began in space group C2/m with 13 atoms in the primitive cell, and didn't keep that symmetry.", "The lowest calculated mixture of competing phases rests on the fitted energy of Ce, with which that metal's compounds are usually off by 0.1 eV for each of its atoms, and seldom by over 0.3. Alloys and other metal-rich compounds of Ce are left out in r²SCAN+U, and one of them might lower the mixture.", "The magnetic order is undecided, since the lowest states are too close to rank with confidence.", "The gap depends on the order: in r²SCAN+U and on the same k-points, another state, with opposed spins and no net moment, has a gap that is 0.05 eV wider."]}, "run_times": {"this_calculation": ["r²SCAN+U single point, with its SCF unconverged, 2 runs (26 atoms, spin-polarised): 6.7 min (24 k-points) and 34 min (18 k-points) on 16 vCPUs (Intel Xeon).", "r²SCAN+U single point, 17 runs (spin-polarised): from 4.3 min to 59 min (both of those: 26 atoms, 18 k-points) on 16 vCPUs, summing to 6.4 h.", "Together these used 113 vCPU-hours."]}}